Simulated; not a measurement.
{"molecule": "ReO(OH)", "what": "The cross section and rate for the ionisation of hydroxooxorhenium by electrons, with its polarisability, in the gas", "formula": "HO2Re", "ligands": {"OH": "hydroxo"}, "about": "Each species is calculated as one molecule in vacuum, in its lowest form found. Molecules are chosen to fill series, and some have never been made.", "series": ["The ions of MO(OH), in the gas", "The ions of Re(O)X, in the gas", "The ions of ReOₙ(OH), in the gas"], "method": {"structure": "The lowest form found of the neutral, a triplet, from starts that the learned potential OrbMol-v2 proposed. It was relaxed in ωB97X-D3(BJ), in PySCF.", "cross_section": "The binary-encounter-Bethe (BEB) model of Kim and Rudd (Phys. Rev. A 50, 3954), a formula with no fitted constant, on the binding and kinetic energies of Hartree–Fock orbitals from PySCF 2.15.1. Those are in def2-TZVP. The level with the largest share (69%) of the orbital that ωB97X-D3(BJ)'s ion lacks is moved to ωB97M-V's vertical ionisation energy, as is any that lies above that, and the others keep Hartree–Fock's energies, which are often too deep. The rates depend strongly on those levels, so they're rougher than the peak. It's the total over all the ions that a collision gives, but leaves out excitation followed by autoionisation. Orbitals of like energies are listed together. Atoms beyond Ne have that basis uncontracted, and SBKJC core potentials, after Huo and Kim (Chem. Phys. Lett. 319, 576). Ionisation from those cores is left out.", "on_G₀W₀'s_levels": "The same sum, on ωB97X-D3(BJ)'s orbitals in that basis, with their binding energies from PySCF's G₀W₀ (density-fitted, by analytic continuation), and with no level moved. Each estimates a band of the photoelectron spectrum, without spin–orbit coupling, though beyond about 20 eV a real band often breaks up into satellites. Levels that DFT puts deeper than 40 eV only keep DFT's energies, and are marked so. A level's make-up is Löwdin's, in the free atoms' orbitals. Each spin has levels of its own, which only roughly stand for the ion's multiplets.", "dipole_and_polarisability": "ωB97M-V without its VV10 term, in PySCF, with all electrons in x2c-TZVPPall and diffuse functions. The polarisability is the electronic part alone, from the dipole in small static fields."}, "checks_against_measurements": ["On 1 measured peak cross section of a transition metal's compound, BEB on Hartree–Fock's levels is off by 0.30 Å² (2.0%), but that is too few to judge. BEB on G₀W₀'s levels is off by 9.7%.", "The rates, and the cross sections away from the peak, aren't checked.", "On 23 measured first photoelectron bands of transition metals' compounds (mostly closed shells), G₀W₀ is off by a mean of 0.25 eV (2.6%) and at most 0.7 eV, which passes the limit of 5% that was set beforehand. Their deeper levels aren't checked.", "On 16 measured polarisabilities (of hydrides, halides, three metallocenes and OsO4), ωB97M-V is off by a mean of 0.31 Å³ (3.6%), which passes the limit of 6% that was set beforehand, as do its trends. It had no case like this one, so this counts as unchecked."], "vertical_ionisation_energy_eV": {"ωB97M-V": 8.63, "PBE0-D3(BJ)": 8.37, "r²SCAN-D4": 8.3, "B2GP-PLYP-D3(BJ)": 8.48, "CCSD(T)": 8.4}, "Hartree–Fock_orbitals_[binding_eV,kinetic_eV,electrons]": [[9.0, 42.7, 1, "moved to the ionisation energy"], [9.5, 30.7, 1], [11.1, 51.8, 1], [11.5, 53.4, 1], [13.7, 51.4, 2], [14.3, 59.2, 2], [15.2, 66.0, 2], [15.5, 54.5, 2], [15.9, 56.8, 2], [20.5, 54.6, 2], [33.2, 80.9, 1], [34.4, 83.8, 1], [36.7, 74.5, 2], [57.3, 54.3, 2], [60.1, 52.9, 2], [61.5, 52.6, 2], [101.1, 39.9, 1], [103.3, 39.4, 1], [560.2, 794.5, 4]], "BEB_cross_section_Å²": {"10 eV": 0.145, "12 eV": 0.513, "15 eV": 1.23, "20 eV": 2.88, "30 eV": 5.26, "50 eV": 7.28, "70 eV": 7.87, "100 eV": 7.89, "200 eV": 6.61, "500 eV": 4.08, "1000 eV": 2.52}, "its_peak": {"eV": 84, "Å²": 7.95}, "BEB_rate_coefficient_for_Maxwellian_electrons_m³_per_s": {"kT = 2 eV": {"value": 2.6e-16, "with_the_methods'_highest_and_lowest_ionisation_energies": [2.6e-16, 2.9e-16]}, "kT = 3 eV": {"value": 1.8e-15, "with_the_methods'_highest_and_lowest_ionisation_energies": [1.8e-15, 2e-15]}, "kT = 5 eV": {"value": 1.1e-14, "with_the_methods'_highest_and_lowest_ionisation_energies": [1.1e-14, 1.1e-14]}, "kT = 10 eV": {"value": 5.4e-14, "with_the_methods'_highest_and_lowest_ionisation_energies": [5.4e-14, 5.5e-14]}}, "on_G₀W₀'s_levels": {"G₀W₀_levels_[binding_eV,kinetic_eV,electrons,make-up]": [[7.9, 30.1, 1, "51% Re 6s, 42% Re 5d"], [9.1, 30.7, 1, "55% Re 6s, 31% Re 5d"], [9.9, 53.6, 2, "81% Re 5d"], [12.9, 58.3, 3, "86% O 2p"], [13.2, 56.3, 1, "75% O 2p, 21% Re 5d"], [13.6, 68.0, 2, "79% O 2p"], [14.2, 54.3, 2, "71% O 2p, 29% Re 5d"], [14.4, 57.6, 1, "70% O 2p, 26% Re 5d"], [14.7, 56.5, 1, "67% O 2p, 30% Re 5d"], [18.9, 56.4, 2, "70% O 2p"], [28.8, 83.8, 2, "82% O 2s"], [31.8, 75.4, 2, "74% O 2s"], [52.8, 54.3, 2, "100% Re 5p", "DFT's"], [54.9, 53.3, 4, "97% Re 5p", "DFT's"], [92.4, 40.4, 2, "98% Re 5s", "DFT's"], [524.2, 793.9, 4, "100% O 1s", "DFT's"]], "BEB_cross_section_Å²": {"8 eV": 0.00888, "10 eV": 0.333, "12 eV": 0.928, "15 eV": 2.01, "20 eV": 4.01, "30 eV": 6.61, "50 eV": 8.73, "70 eV": 9.27, "100 eV": 9.16, "200 eV": 7.54, "500 eV": 4.59, "1000 eV": 2.83}, "its_peak": {"eV": 78, "Å²": 9.31}, "BEB_rate_coefficient_for_Maxwellian_electrons_m³_per_s": {"kT = 2 eV": 4.8e-16, "kT = 3 eV": 3e-15, "kT = 5 eV": 1.6e-14, "kT = 10 eV": 7.1e-14}, "agreement": "Its first level, at 7.92 eV, is 7% below ωB97M-V's vertical ionisation energy without its spin–orbit shift. Its peak is 17% above that on Hartree–Fock's levels, and its rate at kT = 3 eV is 62% above theirs."}, "in_ωB97M-V": {"dipole_moment_D": 2.87, "mean_polarisability_Å³": 7.98}, "atoms_in_ωB97X-D3(BJ)_Å": "Re 0.000 0.000 0.000; O -0.313 1.195 -1.127; O 0.582 -0.328 1.720; H 0.890 0.151 2.490", "run_times": ["ωB97X-D3(BJ) relaxations of a neutral species, with its vibrations, and its single points in four functionals and with spin–orbit coupling, and its ions at that structure, its Hartree–Fock orbitals and its dipole in small fields, in PySCF (4 atoms): 753 s on 4 vCPUs (AMD EPYC).", "ωB97X-D3(BJ) single points of a neutral and its cation, with the neutral's Hartree–Fock orbitals and G0W0 levels, in PySCF (4 atoms): 26 s on 4 vCPUs (AMD EPYC)."]}